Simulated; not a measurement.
{"formula": "Nd(OH)2Cl", "space_group": "P2_1/m", "property": "orbital make-up of the electronic states", "method": {"name": "r²SCAN, with Löwdin's projections of the states", "program": "our DFT code", "known_error": "In our tests on 61 crystals, our DFT code and VASP agreed within 0.05 eV on a centre and 1 point on a share nine times in ten, but another choice of orbitals often changes a share by 10 to 60% of itself, and typically moves a centre by 0.1 eV, or by 0.3 for an early metal's d and 0.7 for a metal's p."}, "notes": ["Our DFT code projects the states on free atoms' orbitals, made orthogonal by Löwdin's method, and our own script averages over energy, so counts and shares are approximate.", "A shell's centre is the mean energy of the middle 80% of its filled states, over all its element's atoms, and its marks are the means around their 10% and 90% points. Its count includes its share of the bonds, so a formally empty shell has one too.", "What a shell has below the lowest energy that is counted, as in the 2s bands of N, O and F, is left out, so its count can be short.", "Energies are from the valence-band top, and states are counted down to −12 eV. A shell may have gaps between its marks, so its centre is a mean and needn't be a level. Weight in a distant band can pull a mark far out, and the centre too.", "The shares of the highest filled and the lowest empty state are means over any states that are degenerate with them. Those within 0.3 eV can differ, since a flatter band nearby can outweigh that state.", "The rest of the states lies in shells that aren't named, such as most elements' outer s, or in no orbital, as between the atoms. Most metals' empty p shells aren't projected on, so their neighbours' counts and shares take in part of that weight.", "The d shell of Nd is wide enough to take in part of the neighbours' states, so its weight in the filled states can be too high.", "The remaining notes are on the crystal's structure and ground state.", "Nd is calculated as trivalent, with its 4f electrons held in the core, so their moment and levels are left out. Its PAW file is pslibrary's, regenerated with an added f projector that was set by agreement with VASP.", "The gap in r²SCAN is usually too narrow, but the 4f levels that are left out, above all Pr's and Tb's, can really lie inside a wide gap, and make the real one narrower still."], "structure": {"cell": {"a": 6.226, "b": 3.889, "c": 6.863, "beta": 113.37}, "sites": [["Nd", "2e", 0.188, 0.25, 0.3655], ["O", "2e", 0.0754, 0.25, 0.6654], ["O", "2e", 0.6008, 0.25, 0.419], ["H", "2e", 0.202, 0.25, 0.8041], ["H", "2e", 0.6128, 0.25, 0.2831], ["Cl", "2e", 0.747, 0.25, 0.9412]], "relaxed_in": "r²SCAN", "starting_structure": "a measured one from the Crystallography Open Database"}, "values": {"filled_shells": {"Nd 5d": {"electrons_per_atom": 1.2, "centre_eV": -2.39, "lower_mark_eV": -5.2, "upper_mark_eV": -1.0}, "O 2p": {"electrons_per_atom": 4.9, "centre_eV": -2.34, "lower_mark_eV": -5.2, "upper_mark_eV": -0.6}, "H 1s": {"electrons_per_atom": 0.3, "centre_eV": -5.08, "lower_mark_eV": -5.5, "upper_mark_eV": -3.9}, "Cl 3p": {"electrons_per_atom": 5.5, "centre_eV": -1.44, "lower_mark_eV": -2.5, "upper_mark_eV": -0.5}}, "shares_within_0.3_eV_of_the_valence_band_top_percent": {"O 2p": 59, "Cl 3p": 38, "Nd 5d": 1, "the rest": 2}, "shares_within_0.3_eV_of_the_conduction_band_bottom_percent": {"Nd 5d": 79, "H 1s": 4, "O 2p": 2, "Cl 3p": 1, "the rest": 14}, "shares_of_the_highest_filled_state_percent": {"O 2p": 60, "Cl 3p": 38, "the rest": 2}, "shares_of_the_lowest_empty_state_percent": {"Nd 5d": 76, "H 1s": 4, "O 2p": 2, "Cl 3p": 1, "the rest": 17}}, "ground_state": {"method": "r²SCAN", "program": "our DFT code", "energy_above_hull_meV_per_atom": 0, "magnetic_order_without_4f_moments": "none"}, "notes_on_the_results": {"notes": ["The remaining notes are on the crystal's structure and ground state.", "An estimate puts this formula's other structure higher. It rests on a stored DFT result in VASP's r²SCAN, shifted by a fit to the scale of our DFT code's r²SCAN. Only the shift depends on a structure that a learned potential relaxed."]}, "run_times": {"this_property": ["Our DFT code, r²SCAN single point with density of states (12 atoms, 140 k-points, 1,260-point k-mesh for the density of states): 16 s on 16 vCPUs (AMD EPYC)."]}}